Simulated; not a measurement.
{"formula": "MnGe2", "space_group": "C2/m", "property": "plasma frequency and Fermi velocity", "method": {"name": "r²SCAN", "program": "The DFT code and BoltzTraP2 26.3.1", "known_error": "In our tests on 28 metals, its plasma frequencies missed the measured ones by 13% in the median and were mostly too high, most of all in the magnets Fe and FeSn, at 1.7 and 2.6 times the measured."}, "notes": ["BoltzTraP2 interpolated the bands from 2120 irreducible k-points. The sums over the Fermi surface are at 300 K, without spin–orbit coupling. The plasma frequency is Drude's, unscreened. All electrons are taken to have one mean free path λ, which isn't calculated. Correlations that make electrons heavier are left out.", "These are the figures of the magnetic order that is given, and can change much with that order.", "The remaining notes are on the crystal's structure and ground state.", "r²SCAN can give a metal moments that are too large, or that the real one lacks, and can choose the wrong order."], "caution": "The crystal's structure or ground state is in some doubt; see the notes after the results.", "structure": {"cell": {"a": 8.771, "b": 3.472, "c": 7.348, "beta": 119.4}, "sites": [["Mn", "4i", 0.1508, 0, 0.1886], ["Ge", "4i", 0.1624, 0, 0.5513], ["Ge", "4i", 0.4029, 0, 0.1029]], "relaxed_in": "r²SCAN", "starting_structure": "a calculated one from the Alexandria database"}, "values": {"plasma_frequency_eV": 3.66, "rms_fermi_velocity_1e5_m_per_s": 4.02, "resistivity_times_mean_free_path_1e-16_ohm_m2": 15.9, "lowest_plasma_frequency_eV": 3.1, "highest_plasma_frequency_eV": 4.37, "resistivity_times_mean_free_path_along_best_axis_1e-16_ohm_m2": 11.7, "resistivity_times_mean_free_path_along_worst_axis_1e-16_ohm_m2": 21.2}, "ground_state": {"method": "r²SCAN", "program": "dft", "energy_above_hull_meV_per_atom": 203, "magnetic_order": "antiferromagnetic"}, "notes_on_the_results": {"notes": ["The plasma frequency is 4.37 eV along b, 3.38 at 12° from a and 3.10 at 12° from the normal to the ab plane, with a root mean square of 3.66. On their own k-mesh, these sums have 0.52 states per eV and atom at the Fermi level.", "The resistivity times λ is 11.7 × 10⁻¹⁶ Ω m² along b, 17.7 normal to the bc plane and 21.2 along c, with a harmonic mean of 15.9.", "The remaining notes are on the crystal's structure and ground state.", "Another structure of this formula, one from the Materials Project in space group I4/mcm, lies 31 meV per atom below the crystal."]}, "run_times": {"this_property": ["r²SCAN single point with band energies, 10 runs (12 atoms, 480 k-points, spin-polarised): from 27 s (bands at 112 k-points) to 70 s (bands at 706 k-points) on 16 vCPUs (AMD EPYC), summing to 8.8 min.", "BoltzTraP2, band interpolation and Boltzmann transport, 4 runs (12 atoms, 18 bands): from 5 s (112 irreducible k-points) to 25 s (2,120 irreducible k-points) on 4 vCPUs (AMD EPYC), summing to 44 s.", "Together these used 2.4 vCPU-hours."]}}